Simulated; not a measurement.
{"formula": "LiZn5F12", "space_group": "Cmmm", "property": "relaxed structure and formation energy", "method": {"name": "r²SCAN", "program": "dft", "known_error": "On oxides and halides in our tests, it missed measured formation enthalpies by 0.07 eV per atom and volumes by 1% on average. Its competing phases and elements may have used any of our builds. Put on one zero, their energies agreed within 0.13 meV per atom in nine of ten, but about one magnetic run in fifty ended in another state."}, "notes": ["A learned potential took the relaxation's first steps, and DFT finished it. No distortion of lower symmetry was looked for, except any that an order of spins or orbitals brings, so the crystal may be unstable against one.", "The hull is built from a list of measured and predicted phases of these elements, in the same method. Most of those were relaxed by a learned potential and then loosely by DFT, which in a few left the potential's cell as it was.", "The states at the Fermi level are averaged over about 0.1 eV.", "A label such as Zn1 counts that element's sites, in the structure's order.", "The formation energy is relative to bcc Li, hcp Zn and F₂ molecules.", "Our list of phases has no other structure of this formula, so none was compared.", "Without a U, r²SCAN can turn an insulating oxide or halide with moments into a metal.", "r²SCAN can give a metal moments that are too large, or that the real one lacks, and can choose the wrong order."], "caution": "Some of these results are doubtful; see the notes after them.", "structure": {"cell": {"a": 6.53, "b": 6.624, "c": 9.279}, "sites": [["Li", "2a", 0, 0, 0], ["Zn", "2c", 0.5, 0, 0.5], ["Zn", "4k", 0, 0, 0.3276], ["Zn", "4l", 0, 0.5, 0.1606], ["F", "4h", 0.1938, 0, 0.5], ["F", "4i", 0, 0.3014, 0], ["F", "8n", 0, 0.3036, 0.3338], ["F", "8o", 0.2025, 0, 0.1714]], "relaxed_in": "r²SCAN", "before_relaxation": {"source": "a guess, made by putting other elements into another crystal's structure, and relaxing or resizing it with learned potentials", "space_group": "Cmmm", "cell": {"a": 6.556, "b": 6.637, "c": 9.308}, "sites": [["Li", "2a", 0, 0, 0], ["Zn", "2c", 0.5, 0, 0.5], ["Zn", "4k", 0, 0, 0.3277], ["Zn", "4l", 0, 0.5, 0.1614], ["F", "4h", 0.1933, 0, 0.5], ["F", "4i", 0, 0.3039, 0], ["F", "8n", 0, 0.305, 0.334], ["F", "8o", 0.2006, 0, 0.1708]]}}, "values": {"formation_energy_eV_per_atom": -2.514, "energy_above_hull_meV_per_atom": 0, "cohesive_energy_eV_per_atom": 3.6, "band_gap_eV": 0.0, "states_at_fermi_level_per_eV_per_atom": 0.3, "unenhanced_sommerfeld_coefficient_mJ_per_K2_per_mol_of_atoms": 0.71, "density_g_per_cm3": 4.65, "volume_Å3_per_atom": 11.15, "magnetic_order": "ferromagnetic", "kind_of_order_is_decided_in_this_method": false, "net_moment_μB_per_formula_unit": 1.0, "dimensions_of_bonding": 3, "is_polar": false, "nearest_neighbours_Å": {"Zn–F": 1.95, "Li–F": 2.0}, "neighbours": {"Li": "6 F (2 at 2.00 and 4 at 2.07 Å) [LiF₆ octahedron, angles 79 to 101°]", "Zn1, Zn2 and Zn3": "6 F at 1.95 to 2.07 Å [ZnF₆ octahedron, angles 77 to 100°]", "F1 and F3": "3 Zn at 2.00 to 2.07 Å", "F2": "2 Zn at 1.99 Å and 1 Li at 2.00 Å", "F4": "2 Zn at 1.95 and 1.96 Å and 1 Li at 2.07 Å"}, "shortest_distances_of_other_pairs_Å": {"Zn–Zn": 2.98, "Li–Zn": 3.04}, "lowest_mixture_of_other_formulas": [{"formula": "ZnF2", "space_group": "P4_2/mnm", "share_of_atoms": 0.833, "formation_energy_eV_per_atom": -2.591, "structure_is_from": "the Materials Project"}, {"formula": "LiF", "space_group": "Fm-3m", "share_of_atoms": 0.111, "formation_energy_eV_per_atom": -3.171, "structure_is_from": "the Materials Project"}, {"formula": "F2", "space_group": "C2/c", "share_of_atoms": 0.056, "formation_energy_eV_per_atom": -0.048, "structure_is_from": "the Materials Project"}], "energy_above_that_mixture_meV_per_atom": 0}, "notes_on_the_results": {"notes": ["Through its 6 F, Li shares edges with 2 Zn, and corners with 8 Zn. Through its 6 F, Zn1 shares edges with 2 Zn, and corners with 8 Zn (Zn–F–Zn 128 to 132°). Through its 6 F, Zn2 shares edges with 1 Li and 1 Zn, and corners with 8 Zn (Zn–F–Zn 127 to 135°). Through its 6 F, Zn3 shares edges with 2 Zn, and corners with 4 Li and 4 Zn (Zn–F–Zn 127 to 135°).", "The relaxed crystal is itself among the listed phases, one built by analogy with a form of LiCu₅F₁₂.", "The magnetic order is undecided, since a rougher run with opposed spins, which are slight within the atomic spheres, ended near or below parallel spins and wasn't followed up.", "Its Fermi level lies about 0.2 eV below a gap of about 4.9 eV, with 1 hole between them for every 18 atoms."]}, "run_times": {"relaxation_and_ground_state": ["The learned potential PET-MAD, first guess at the structure, which DFT may not use (18 atoms): 15 s on 4 vCPUs (Intel Xeon).", "r²SCAN single point, 7 runs (18 atoms): from 10 s (100 k-points, light settings) to 23 s (100 k-points, spin-polarised, light settings) on 4 vCPUs (AMD EPYC), summing to 1.9 min.", "r²SCAN single point, 6 runs: from 7 s (18 atoms, 144 k-points, spin-polarised, light settings) to 17 s (18 atoms, 432 k-points, spin-polarised) on 16 vCPUs (AMD EPYC), summing to 60 s.", "r²SCAN relaxation, 2 runs (18 atoms, 192 k-points): 10 s (5 steps) and 15 s (spin-polarised, 6 steps) on 16 vCPUs (AMD EPYC).", "r²SCAN single point with band energies, 2 runs (18 atoms, 432 k-points, spin-polarised): 16 s (bands at 29 k-points) and 30 s (bands at 187 k-points) on 16 vCPUs (AMD EPYC).", "Together these used 44 vCPU-minutes."]}}